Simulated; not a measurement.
{"material": "amorphous SiO₂/largely crystalline HfO₂ with an oxide layer of 75% Al and 25% Gd", "family": "dipole layers between amorphous silica and largely crystalline hafnia", "design": {"dopant": "Al", "codopant": "Gd", "share": 25}, "added_cations_1e14_per_cm2": {"Al": 5.44, "Gd": 1.81}, "method": "Learned potentials made this structure. NEP89 quenched the two films, and PET-MAD relaxed them, and then, with every mass set to 25 u, melted the middle of the stack at 5000 K, held it at 3200 K for 4.5 ps, cooled it to 1400 K in 9 ps and then to 100 K, and relaxed it. r²SCAN in VASP at 420 eV (PAW, Γ point, dipole correction) then relaxed it for up to 12 steps, towards 0.12 eV/Å. Atoms tagged 0 stayed where the potentials put them, and those tagged 2 moved as one body. A threshold shift is the vacuum step of a blank, which is the same stack with a layer of HfO₂, less this stack's. The learned potential is poor for open 4f shells, so it melted Y in place of Gd, and only the DFT relaxation tells the two apart. There Gd is trivalent, with its 4f electrons held in the core, so their levels are left out of the gap. Our DFT code has no PAW file of Eu, Gd or Yb with 4f in the core, so VASP calculated these cells. The undoped ones are our DFT code's.", "check_against_measurements": "This method missed its check: for six elements, differences between mean shifts were 0.32 V off, where 0.25 was allowed and predicting no change gives 0.44. That supports a large change's direction, and not its size. The other quantities are unchecked. Measured with Al alone, in other stacks: +40 mV for each 10¹⁴/cm² (Suarez-Segovia et al., IEEE Electron Device Letters), and +0.12 V for 0.56 nm of its oxide (Zheng et al., IEEE Transactions on Electron Devices, 2022). Measured with Gd alone, in other stacks: about −0.35 V from a cap of unknown dose, though +0.11 V without the gate's silicon overlayer (Caraveo-Frescas et al., Applied Physics Letters, 2012).", "limits": "There is no silicon channel, gate metal or fixed charge, and the layer was put at the interface by hand. The potentials have no explicit long-range electrostatics. PET-MAD's energies favour large dipoles more than r²SCAN's do, so it probably exaggerates differences between layers. The slab's free faces can set its gap. The melt's height is fixed by an assumed volume for each oxide, which the added thickness mostly repeats.", "note": "This is one small glass. Its step scatters from glass to glass by 0.6 to 1.2 V, depending on the layer, so only the mean of many is a prediction. A state's shares are of its weight inside VASP's PAW spheres, and another division would give other shares.", "zero_of_the_shifts": "The blank only adds HfO₂ to HfO₂, which should shift nothing, yet its vacuum step lies 0.26 ± 0.05 V from that of the stack with no layer, for an unknown cause. So the zero of these shifts is unsure by about that much, and those from the blank were mostly more negative than the measured ones. This layer's mean shift is negative from the blank and positive from the stack with no layer, so the calculation doesn't show which way it moves a threshold.", "threshold_shift_of_all_cells_V": {"mean": -0.094, "standard_error": 0.076, "cells": 127, "mean_from_the_stack_with_no_layer": 0.171}, "r2SCAN": {"vacuum_step_hafnia_less_silica_eV": -1.304, "slab_gap_eV": 4.512, "highest_filled_state_shares": {"Si": 0.0, "O": 0.92, "Hf": 0.07, "Al": 0.01, "Gd": 0.0}, "lowest_empty_state_shares": {"Si": 0.0, "O": 0.14, "Hf": 0.86, "Al": 0.0, "Gd": 0.0}, "threshold_shift_V": 0.063, "largest_force_left_eV_per_angstrom": 0.549, "dopants": {"Al": {"effective_coordination_number": 4.19, "oxygen_bond_angstrom": 1.798, "share_of_its_oxygens_on_Si": 0.29, "share_of_its_oxygens_on_Hf": 0.75}, "Gd": {"effective_coordination_number": 5.09, "oxygen_bond_angstrom": 2.265, "share_of_its_oxygens_on_Si": 0.36, "share_of_its_oxygens_on_Hf": 0.73}}, "Si_O_Si_bridges": 43, "oxygens_on_one_Si": 10, "O_O_bonds": 0}, "structure_from_the_learned_potentials": {"cell_angstrom": [10.5, 10.5, 29.0], "elements": "Si Si O O O O Si Si O Si Si Si O O Si O O O O O Si Si Si O Si Si O O Si Si O Si O O O O O Si Si O O O O O O O O O O O Si O Si O O O Si O O O Si O O O O O O O O Si Si O O O O O Hf Hf Hf O O O Hf O O O O O Hf O Hf O Hf O O O O Hf O O Hf O Hf Hf Hf O O Hf Hf O Hf O O O O O Hf O O O O O Hf Hf Hf O Hf O Hf O O O O O O Hf O O O O O Hf O Hf O O O O Al Gd Al O O O Al O O O Al Al O Gd Al O", "tags": "11101110100010000010101010011111000100001110011001001010010111100110010111211111121212222121212112221222111211222212111221212112221111222222112111111111111111111111", "positions_angstrom": [[1.529, 0.38, 12.418], [8.085, 1.066, 9.481], [2.013, 5.745, 9.79], [2.651, 1.291, 7.446], [10.438, 0.57, 12.752], [8.538, 9.056, 12.561], [4.38, 8.267, 12.57], [8.625, 1.405, 6.337], [7.554, 6.561, 12.767], [2.862, 2.906, 7.377], [1.826, 6.92, 8.729], [10.411, 3.842, 6.287], [5.333, 4.832, 13.401], [6.499, 3.457, 7.61], [7.624, 4.631, 7.654], [4.256, 3.054, 6.455], [7.015, 5.874, 6.83], [8.949, 10.359, 5.914], [5.958, 8.498, 12.335], [7.37, 8.236, 5.788], [7.366, 0.818, 15.21], [3.783, 0.12, 7.484], [2.593, 4.295, 10.177], [3.461, 9.398, 6.453], [7.437, 8.004, 11.996], [7.291, 8.768, 8.995], [8.755, 1.414, 7.98], [7.612, 4.388, 14.384], [8.917, 0.15, 12.466], [7.969, 3.945, 10.488], [5.288, 9.111, 16.722], [3.907, 5.148, 12.674], [2.096, 7.242, 5.583], [6.136, 8.044, 8.105], [7.091, 1.838, 5.851], [0.115, 9.031, 15.185], [9.135, 4.276, 7.2], [0.604, 6.722, 6.071], [6.324, 7.329, 6.641], [3.176, 3.6, 8.835], [0.349, 3.525, 13.49], [7.997, 0.861, 13.675], [7.514, 2.488, 9.965], [7.843, 4.937, 9.218], [9.776, 2.42, 5.705], [7.565, 7.955, 10.372], [1.703, 8.345, 9.538], [1.421, 3.504, 6.87], [3.222, 7.095, 7.906], [9.414, 4.042, 11.208], [3.409, 7.758, 6.428], [8.639, 8.682, 8.036], [6.98, 5.062, 13.074], [4.869, 7.239, 5.919], [3.739, 8.947, 11.27], [10.0, 7.893, 5.806], [8.78, 8.806, 6.387], [1.868, 0.195, 10.812], [7.026, 10.352, 9.242], [6.941, 4.305, 11.659], [0.301, 4.261, 12.007], [2.735, 4.652, 13.75], [1.397, 3.572, 10.993], [5.224, 0.85, 7.259], [3.758, 9.966, 8.945], [0.648, 5.798, 12.414], [3.816, 4.42, 11.248], [0.204, 5.249, 5.45], [0.657, 6.54, 7.688], [2.735, 9.485, 10.132], [5.748, 2.313, 6.738], [8.794, 0.577, 10.88], [5.64, 3.713, 17.676], [3.665, 2.376, 19.564], [7.928, 2.464, 23.545], [6.452, 0.716, 18.058], [10.233, 7.483, 16.174], [4.635, 4.11, 19.449], [4.911, 7.665, 19.449], [4.939, 5.923, 15.826], [3.716, 9.484, 19.49], [2.678, 5.968, 23.538], [10.066, 7.84, 19.381], [10.369, 2.466, 23.487], [3.319, 7.444, 17.885], [7.93, 5.962, 23.54], [2.671, 9.467, 23.542], [10.323, 7.719, 21.531], [9.074, 7.716, 23.117], [8.991, 6.138, 19.709], [6.487, 9.463, 22.017], [0.85, 2.559, 19.909], [9.075, 0.713, 23.119], [8.95, 2.305, 19.192], [7.6, 4.21, 21.728], [6.416, 7.371, 18.097], [8.986, 9.641, 19.047], [3.821, 0.715, 23.118], [5.073, 0.714, 21.533], [7.603, 0.711, 21.731], [2.075, 2.664, 17.364], [5.074, 7.713, 21.53], [3.821, 7.716, 23.114], [3.824, 4.216, 23.119], [10.297, 0.806, 19.466], [6.227, 9.355, 19.82], [7.823, 10.004, 16.042], [1.238, 5.968, 22.011], [7.246, 9.262, 17.831], [6.26, 5.759, 19.877], [6.488, 5.962, 22.016], [7.602, 7.715, 21.729], [5.073, 4.214, 21.534], [10.325, 0.715, 21.532], [0.98, 9.458, 19.861], [10.37, 5.968, 23.484], [4.117, 7.607, 15.896], [6.219, 2.525, 19.902], [8.767, 7.526, 17.543], [2.351, 7.719, 21.723], [2.353, 0.718, 21.726], [2.34, 1.573, 13.142], [6.487, 2.461, 22.017], [7.276, 2.596, 18.103], [1.235, 9.468, 22.012], [2.104, 7.208, 14.984], [4.873, 0.766, 19.406], [10.366, 9.468, 23.487], [1.238, 2.467, 22.014], [2.676, 2.467, 23.543], [8.222, 4.503, 17.967], [10.49, 5.737, 15.216], [0.995, 6.007, 19.684], [5.712, 1.042, 15.24], [5.112, 9.463, 23.485], [9.075, 4.212, 23.115], [5.118, 2.463, 23.491], [5.12, 5.967, 23.49], [7.923, 9.464, 23.55], [2.352, 4.217, 21.728], [0.381, 3.944, 17.62], [9.996, 4.214, 19.343], [10.324, 4.213, 21.529], [2.293, 9.596, 18.095], [7.898, 2.163, 16.096], [2.958, 4.441, 18.046], [3.764, 5.988, 19.899], [0.858, 7.957, 17.759], [4.487, 0.091, 16.132], [9.597, 3.695, 15.491], [7.556, 6.059, 18.638], [3.819, 6.731, 12.499], [4.224, 8.66, 14.134], [1.904, 9.463, 13.071], [2.479, 6.006, 18.7], [3.297, 2.856, 15.658], [3.712, 0.791, 17.59], [1.115, 0.769, 17.945], [1.796, 8.983, 14.676], [1.968, 2.815, 14.292], [0.901, 2.452, 15.693], [5.259, 3.847, 15.525], [1.346, 5.867, 14.019], [2.811, 9.626, 16.013]]}, "structure_after_r2SCAN": {"cell_angstrom": [10.5, 10.5, 29.0], "elements": "Si Si O O O O Si Si O Si Si Si O O Si O O O O O Si Si Si O Si Si O O Si Si O Si O O O O O Si Si O O O O O O O O O O O Si O Si O O O Si O O O Si O O O O O O O O Si Si O O O O O Hf Hf Hf O O O Hf O O O O O Hf O Hf O Hf O O O O Hf O O Hf O Hf Hf Hf O O Hf Hf O Hf O O O O O Hf O O O O O Hf Hf Hf O Hf O Hf O O O O O O Hf O O O O O Hf O Hf O O O O Al Gd Al O O O Al O O O Al Al O Gd Al O", "tags": "11101110100010000010101010011111000100001110011001001010010111100110010111211111121212222121212112221222111211222212111221212112221111222222112111111111111111111111", "positions_angstrom": [[1.426, 0.222, 12.28], [8.066, 1.081, 9.444], [1.869, 5.695, 9.748], [2.651, 1.291, 7.446], [10.398, 0.618, 12.735], [8.671, 9.061, 12.382], [4.489, 8.574, 12.572], [8.625, 1.405, 6.337], [7.409, 6.736, 12.811], [2.862, 2.906, 7.377], [1.826, 6.92, 8.729], [10.411, 3.842, 6.287], [5.443, 4.783, 13.224], [6.499, 3.457, 7.61], [7.624, 4.631, 7.654], [4.256, 3.054, 6.455], [7.015, 5.874, 6.83], [8.949, 10.359, 5.914], [6.054, 8.93, 12.369], [7.37, 8.236, 5.788], [7.076, 0.682, 14.911], [3.783, 0.12, 7.484], [2.681, 4.362, 10.149], [3.461, 9.398, 6.453], [7.414, 8.126, 11.971], [7.291, 8.768, 8.995], [8.755, 1.414, 7.98], [7.72, 4.634, 14.435], [8.894, 0.17, 12.343], [8.089, 3.88, 10.419], [4.902, 8.945, 16.523], [4.061, 5.358, 12.556], [2.096, 7.242, 5.583], [6.136, 8.044, 8.105], [7.091, 1.838, 5.851], [-0.31, 8.649, 14.748], [9.135, 4.276, 7.2], [0.604, 6.722, 6.071], [6.324, 7.329, 6.641], [3.176, 3.6, 8.835], [0.431, 3.39, 13.377], [7.832, 0.826, 13.432], [7.433, 2.474, 9.951], [7.843, 4.937, 9.218], [9.776, 2.42, 5.705], [7.463, 7.925, 10.36], [1.712, 8.323, 9.554], [1.421, 3.504, 6.87], [3.222, 7.095, 7.906], [9.646, 3.72, 10.881], [3.409, 7.758, 6.428], [8.639, 8.682, 8.036], [7.064, 5.159, 13.088], [4.869, 7.239, 5.919], [3.734, 9.09, 11.266], [10.0, 7.893, 5.806], [8.78, 8.806, 6.387], [1.767, 0.198, 10.686], [7.026, 10.352, 9.242], [7.333, 4.351, 11.736], [0.395, 4.071, 11.856], [2.895, 4.764, 13.532], [1.69, 3.454, 11.057], [5.224, 0.85, 7.259], [3.758, 9.966, 8.945], [0.55, 5.62, 12.281], [3.977, 4.819, 11.037], [0.204, 5.249, 5.45], [0.657, 6.54, 7.688], [2.71, 9.505, 10.091], [5.748, 2.313, 6.738], [8.891, 0.606, 10.767], [5.349, 3.582, 17.296], [3.28, 2.189, 18.979], [7.569, 2.249, 23.114], [6.151, 0.535, 17.696], [9.76, 7.18, 15.82], [4.327, 3.971, 19.036], [4.503, 7.544, 19.045], [4.684, 5.838, 15.595], [3.336, 9.313, 19.101], [2.319, 5.754, 23.107], [9.69, 7.626, 18.989], [10.01, 2.252, 23.056], [2.91, 7.273, 17.514], [7.571, 5.748, 23.108], [2.312, 9.253, 23.111], [9.964, 7.504, 21.1], [8.715, 7.501, 22.686], [8.643, 5.917, 19.345], [6.128, 9.249, 21.586], [0.518, 2.328, 19.503], [8.716, 0.498, 22.688], [8.595, 2.104, 18.847], [7.241, 3.995, 21.297], [6.038, 7.177, 17.792], [8.619, 9.43, 18.634], [3.462, 0.5, 22.686], [4.714, 0.499, 21.102], [7.244, 0.496, 21.3], [1.797, 2.413, 17.258], [4.715, 7.498, 21.099], [3.462, 7.502, 22.683], [3.465, 4.001, 22.688], [9.895, 0.565, 19.075], [5.844, 9.189, 19.423], [7.45, 9.785, 15.657], [0.879, 5.754, 21.58], [6.854, 9.063, 17.452], [5.946, 5.444, 19.453], [6.129, 5.748, 21.585], [7.242, 7.5, 21.298], [4.714, 3.999, 21.103], [9.966, 0.5, 21.1], [0.59, 9.203, 19.468], [10.011, 5.753, 23.053], [3.783, 7.464, 15.616], [5.806, 2.318, 19.493], [8.327, 7.238, 17.205], [1.992, 7.504, 21.292], [1.994, 0.503, 21.295], [2.33, 1.236, 13.137], [6.128, 2.246, 21.586], [6.928, 2.418, 17.744], [0.876, 9.253, 21.581], [1.999, 7.049, 14.595], [4.514, 0.558, 18.931], [10.006, 9.253, 23.056], [0.879, 2.252, 21.583], [2.317, 2.253, 23.112], [7.965, 4.286, 17.58], [10.496, 5.49, 15.119], [0.65, 5.82, 19.302], [5.432, 0.921, 14.896], [4.753, 9.249, 23.054], [8.716, 3.997, 22.684], [4.759, 2.249, 23.06], [4.761, 5.753, 23.059], [7.564, 9.249, 23.119], [1.993, 4.002, 21.297], [0.131, 3.737, 17.354], [9.626, 4.008, 18.997], [9.965, 3.998, 21.098], [1.917, 9.376, 17.69], [7.625, 1.966, 15.833], [2.667, 4.284, 17.699], [3.442, 5.836, 19.505], [0.412, 7.756, 17.327], [4.163, -0.2, 15.575], [9.405, 3.462, 15.409], [7.227, 5.858, 18.232], [4.215, 6.955, 12.634], [4.13, 9.015, 14.096], [1.637, 9.224, 12.77], [2.13, 5.819, 18.333], [2.835, 2.762, 15.472], [3.376, 0.541, 17.106], [0.778, 0.526, 17.678], [1.373, 8.698, 14.348], [1.598, 2.316, 14.256], [0.518, 1.967, 15.577], [4.741, 3.734, 15.194], [1.295, 5.577, 13.866], [2.345, 9.379, 15.67]]}, "run_times": ["melt and quench of 2 cells with the learned potential PET-MAD, 64 runs (164 atoms): 2,095 to 5,584 s each on 4 vCPUs (AMD EPYC, Intel Xeon).", "r²SCAN relaxation in VASP, 128 runs (164 atoms): 663 to 18,390 s each on 16 vCPUs (AMD EPYC, Intel Xeon).", "HSE06 single point in VASP, 4 runs (164 atoms): 1,049 to 1,639 s each on 16 vCPUs (AMD EPYC, Intel Xeon)."]}